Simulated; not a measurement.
{"formula": "KRaGdWO6", "space_group": "F-43m", "property": "barrier to an ion's migration", "of": {"ion": "O", "charge": -2, "mechanism": "vacancy", "path": "the easiest"}, "method": {"name": "r²SCAN in a supercell, on paths from nudged elastic bands in the learned potential PET-MAD", "program": "The DFT code, with UPET 0.3.1 and ASE 3.30 for the paths", "known_error": "For doubly charged ions in magnets we have compared only two barriers with measurements, and r²SCAN+U was within the measured range for Co in CoO, and 0.4 eV above it for Ni in NiO, where half of that came from a saddle that ended in a higher electronic state."}, "notes": ["The barrier is the least energy, above the lowest form of one isolated vacancy, at which the hops that were found join into an endless path. The energy to make the vacancy, its binding to other defects, and zero-point motion are left out.", "The supercell has 80 atoms and repeats every 11.9 Å, with the crystal's lattice held. The vacancy is made by removing O²⁻, against a uniform background charge, so no polaron goes with it.", "The potential's own figures and the size corrections come from structures that the learned potential PET-MAD relaxed and DFT didn't. The potential was trained on r²SCAN, and has no notion of charge.", "Each energy has its own size correction, for the strain between the defect and its periodic copies, which the potential finds in a cell of 320 atoms. By a sum over point charges, the charge's interaction with its copies makes the barrier too high by about 0.5 eV divided by the static permittivity, which wasn't calculated.", "The search follows a limited number of forms and hops, and can miss a lower path.", "Fixed settings of the search for hops, unless a run says otherwise: BFGS relaxes the defect's forms to 0.015 eV/Å or for 150 steps, whichever comes first. Each hop is first relaxed halfway along, in up to 5 of the roomiest ways past the atoms in between. Only hops that may bear on a barrier, and a few more, get a band, by one of those ways. Another way gets one only if its middle lies below that band's top, so a lower way can be missed. A band starts with 5 to 9 images between its ends, and has springs of 1 eV/Å² and the improved tangent. FIRE moves it to 0.3 eV/Å or for 25 steps, and then, with its top image climbing and looser limits for the others, to 0.04 eV/Å or for 80 steps. A band that passes a resting place is split there. A top image that hasn't settled is then moved on its own, by BFGS. A hop is given up if its ends relax to other places, if over 0.12 eV/Å is left on its top image, or if an atom jumps over 2.2 Å between images. In a larger cell BFGS relaxes each form and saddle to 0.01 eV/Å or for 110 steps, with a saddle kept from moving along its unstable mode, or along its band if none is found. It counts as lost there if its fastest atom's distance to one of its 4 nearest neighbours changes by over 0.3 Å. Any band still running 120 minutes into the search is stopped, and so is any relaxation at 180 minutes.", "Fixed settings of the denser bands in PET-MAD: up to 12 hops that still have no saddle, and may decide the easiest path or the barrier that was asked for, get such bands from two starts, and keep the lower. Those have 7 to 35 images between their ends, whatever number the run has set, and springs of 5 eV/Å². FIRE moves them whole for up to 250 steps, and only then do their top images climb, by BFGS. They are given up 220 minutes into the search, and in this potential the search's other two limits on time are 180 minutes longer than usual.", "Fixed settings of DFT's correction of a hop: it takes up to 10 quasi-Newton steps, which start from the potential's force constants and move no atom over 0.2 Å. They end once the next is predicted to change the energy by under 0.02 eV, or 0.06 after the last that is allowed, and that change is added. A saddle whose first forces reach 0.15 eV/Å (rms) is also tested by a step off it, if any step is left.", "The values leave out spin–orbit coupling.", "The remaining notes are on the crystal's structure and ground state.", "Nearly all the compounds of Ra from which the hull is built are copies of like elements' compounds, so a missing competing phase is likelier than usual.", "The gap in r²SCAN is typically 20 to 30% too narrow, by our tests.", "r²SCAN can choose the wrong magnetic order, or give one to a crystal that really has none."], "caution": "Some of these results are doubtful; see the notes after them.", "structure": {"cell": {"a": 8.445}, "sites": [["K", "4a", 0, 0, 0], ["Ra", "4b", 0.5, 0.5, 0.5], ["Gd", "4c", 0.25, 0.25, 0.25], ["W", "4d", 0.75, 0.75, 0.75], ["O", "24g", 0.5215, 0.25, 0.25]], "relaxed_in": "r²SCAN", "starting_structure": "a guess, made by putting other elements into another crystal's structure, with its cell estimated from like compounds, by learned potentials and a fit to DFT's volumes"}, "values": {"barrier_eV": 1.46, "path_crosses_the_crystal": "in all three directions", "hops_calculated_in_DFT": [{"between": "two O sites", "length_Å": 3.24, "direction": "along ⟨110⟩", "saddle_above_the_lowest_form_eV": 1.46}], "neighbours_of_the_moving_ion": {"at_the_limiting_saddle": "1 Gd at 2.02 Å, 1 K at 2.49 Å and 1 Ra at 2.50 Å", "nearest_other_atom_there": "O at 3.06 Å", "nearest_Gd_there_had_they_not_moved": "1.84 Å", "nearest_Gd_when_it_is_on_its_lattice_site": "1 at 2.29 Å"}, "size_correction_in_the_barrier_eV": -0.03, "by_the_learned_potential_alone": {"barrier_eV": null, "energies_along_the_limiting_hop_without_size_correction_eV": [0.0, 0.11, 0.99, 1.55, 1.02, 0.14, 0.02], "limiting_hop_bows_by_Å": 0.3}}, "ground_state": {"method": "r²SCAN", "program": "dft", "energy_above_hull_meV_per_atom": 0, "magnetic_order": "ferromagnetic", "kind_of_order_is_decided_in_this_method": false}, "notes_on_the_results": {"notes": ["In PET-MAD the perfect supercell is slightly unstable: relaxed from small random shifts, its atoms end up to 0.19 Å from their sites, and its energy falls by 1.2 meV per atom, or 0.10 eV in all. The hops are those of the distorted supercell, with one of each kind standing for the rest, though sites that should be alike differ by 0.02 eV.", "The path also needs 1 other kind of hop, with a lower saddle, which this calculation left to the potential.", "The supercell's net moment is 56.0 μB with the vacancy at rest, and 56.0 at the saddle. Each was started from one pattern of spins, and other states of the spins or orbitals, which weren't searched, could shift the barrier.", "PET-MAD learned from calculations without spin, so its routes and energies leave out the effect of any moments.", "Only PET-MAD knows all of this crystal's elements, and by itself it can be far off for such open shells: in our tests its volumes were often 5% from DFT's, and sometimes over 13%.", "On the potential's vacancy and saddle, r²SCAN found forces of 0.23 eV/Å (rms). Relaxing them in r²SCAN moved atoms by up to 0.20 Å. That took 2 steps for the vacancy and 3 steps for the saddle.", "Of 5 candidate hops, the potential has a finished band for 2. With no correction for the cell's size, it has the limiting hop's top at 1.55 eV. The lowest hop that this calculation left to the potential is one of 2.73 Å along ⟨110⟩, with its top at 0.26 eV. Those with no finished band include one of 3.86 Å along ⟨100⟩, whose roughly relaxed middle lies at 0.31 eV.", "The potential's own barrier has no value, since the potential by itself can be far off for these elements. Taken as they stand, its energies give 1.52 eV.", "No second potential knows these elements, so none checks the first.", "The remaining notes are on the crystal's structure and ground state.", "The magnetic order is undecided, since the lowest states are too close to rank with confidence.", "The gap depends on the order: in r²SCAN and on the same k-points, another state, with opposed spins and no net moment, has a gap that is 0.08 eV wider."]}, "run_times": {"this_property": ["The learned potential PET-MAD, relaxations and nudged elastic bands for a vacancy's hops (79 atoms, at least 2 paths, minima and saddles relaxed again with 319 atoms): 6.0 min on 16 vCPUs (AMD EPYC).", "The learned potential PET-MAD, finite-difference Hessian to precondition DFT's steps, 2 runs (79 atoms): 98 to 99 s each on 4 vCPUs (AMD EPYC).", "r²SCAN single point, 8 runs (79 atoms, 1 k-point, spin-polarised, charged cell): 75 s to 2.7 min each on 16 vCPUs, summing to 15 min.", "Together these used 5.7 vCPU-hours."]}}